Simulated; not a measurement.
{"formula": "CaUO4", "space_group": "R-3m", "property": "orbital make-up of the electronic states", "method": {"name": "r²SCAN, with Löwdin's projections of the states", "program": "our DFT code", "known_error": "In our tests on 61 crystals, our DFT code and VASP agreed within 0.05 eV on a centre and 1 point on a share nine times in ten, but another choice of orbitals often changes a share by 10 to 60% of itself, and typically moves a centre by 0.1 eV, or by 0.3 for an early metal's d and 0.7 for a metal's p."}, "notes": ["Our DFT code projects the states on free atoms' orbitals, made orthogonal by Löwdin's method, and our own script averages over energy, so counts and shares are approximate.", "A shell's centre is the mean energy of the middle 80% of its filled states, over all its element's atoms, and its marks are the means around their 10% and 90% points. Its count includes its share of the bonds, so a formally empty shell has one too.", "What a shell has below the lowest energy that is counted, as in the 2s bands of N, O and F, is left out, so its count can be short.", "Energies are from the valence-band top, and states are counted down to −12 eV. A shell may have gaps between its marks, so its centre is a mean and needn't be a level. Weight in a distant band can pull a mark far out, and the centre too.", "In reality the 5f states of U are much changed by spin–orbit coupling and by correlation, which are left out, so their figures are only a rough guide.", "The shares of the highest filled and the lowest empty state are means over any states that are degenerate with them. Those within 0.3 eV can differ, since a flatter band nearby can outweigh that state.", "The rest of the states lies in shells that aren't named, such as most elements' outer s, or in no orbital, as between the atoms. Most metals' empty p shells aren't projected on, so their neighbours' counts and shares take in part of that weight.", "The empty d shell of Ca is projected on for the shares, and not for the counts.", "The d shells of Ca and U are wide enough to take in part of the neighbours' states, so their weight in the filled states can be too high.", "The remaining notes are on the crystal's structure and ground state.", "Where empty 5f levels set the gap, that in r²SCAN can be far narrower than a hybrid functional's, and we haven't tested it against measurement.", "With spin–orbit coupling a gap in r²SCAN is usually too narrow, so it needn't be nearer the real one than the gap without."], "structure": {"cell": {"a": 3.874, "c": 17.617}, "sites": [["Ca", "3a", 0, 0, 0], ["U", "3b", 0, 0, 0.5], ["O", "6c", 0, 0, 0.137], ["O", "6c", 0, 0, 0.3884]], "relaxed_in": "r²SCAN", "starting_structure": "a calculated one from the Materials Project"}, "values": {"filled_shells": {"U 6d": {"electrons_per_atom": 1.6, "centre_eV": -3.27, "lower_mark_eV": -4.2, "upper_mark_eV": -1.4}, "U 5f": {"electrons_per_atom": 2.5, "centre_eV": -1.47, "lower_mark_eV": -3.0, "upper_mark_eV": -0.3}, "O 2p": {"electrons_per_atom": 4.7, "centre_eV": -1.89, "lower_mark_eV": -3.7, "upper_mark_eV": -0.3}}, "shares_within_0.3_eV_of_the_valence_band_top_percent": {"O 2p": 80, "U 5f": 14, "Ca 3d": 1, "U 6d": 1, "the rest": 5}, "shares_within_0.3_eV_of_the_conduction_band_bottom_percent": {"U 5f": 94, "O 2p": 5, "the rest": 1}, "shares_of_the_highest_filled_state_percent": {"O 2p": 90, "U 5f": 5, "Ca 3d": 1, "the rest": 5}, "shares_of_the_lowest_empty_state_percent": {"U 5f": 100}}, "ground_state": {"method": "r²SCAN", "program": "our DFT code", "energy_above_hull_meV_per_atom": 0, "magnetic_order": "none"}, "run_times": {"this_property": ["Our DFT code, r²SCAN single point with density of states, 2 runs (6 atoms, 8×8×8 k-mesh, 17×17×17 k-mesh for the density of states): 5 to 7 s each on 16 vCPUs (AMD EPYC).", "Of these, the runs added for the analysis of the shells (methods run: r²SCAN) used 1.9 vCPU-minutes.", "Of these, the runs added for the analysis of the band edges (methods run: r²SCAN) used 80 vCPU-seconds.", "A calculation may also rest on runs that weren't added for it."]}}